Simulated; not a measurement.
{"fragment": "AlH2", "formula": "AlH2", "face": "Rh(111)", "about": "Part of a network of reactions for the thermal atomic layer deposition of Rh on itself. The slab was cut from the crystal at rev-vdW-DF2's lattice (a = 3.811 Å), and is 6.6 Å thick, with its lowest 50% of atoms held. In rev-vdW-DF2's tests of this slab with Cl, CO and an adatom, a finer k-mesh than the energies' moved an energy of adsorption by up to 0.01 eV (0.6%), a wider cell (where the site was the same) by 0.04 eV (2.1%), and more held layers by 0.06 eV (3.0%), where the percentages are of those energies' mean size. The clean slab has no moment in rev-vdW-DF2, but r²SCAN+rVV10 has a magnetic state that is 3 meV an atom lower, which isn't used.", "method": "Plane-wave PAW DFT. rev-vdW-DF2 made the structures and vibrations, from starts that learned potentials proposed, and r²SCAN+rVV10, optB88-vdW and RPBE are single points on those structures. optB88-vdW is close kin to rev-vdW-DF2, so their agreement shows little, and RPBE has no dispersion, so it binds large fragments too weakly. A star marks what is adsorbed. Each fragment is alone in its cell on a clean face, where a film that grows is crowded and rough. Energies are electronic, with no zero-point energy unless they say so. The slab is Rh64, with its lowest 32 atoms held, in a cell of 1.01 nm² by 22.5 Å, with a dipole correction. Its k-mesh is 2×2 shifted for structures and 3×3 shifted for energies, which are extrapolated from a Gaussian smearing of 0.2 eV. Each energy had a search for lower electronic states. rev-vdW-DF2's also tested for a magnet, and the other methods have spin only where it found one. Free molecules and solids were relaxed in rev-vdW-DF2 too, in cells and meshes of their own, and each method has one cutoff for them and the slab. Atoms count as bonded within 1.22 times the sum of their covalent radii plus 0.1 Å, and hollows of different stacking aren't told apart. Wavenumbers are with the slab held still, so by the reduced mass the stretch of a bond to one of its atoms is too low, by up to about half where that atom is much the lighter.", "search": "The learned potential PET-MAD relaxed 32 starts, which were made by docking it at random sites. It then tried 16 changes to the lowest. Another learned potential relaxed 96 more starts. DFT relaxed 5 of the proposed structures.", "known_errors": ["Against 9 binding energies of H, O and small molecules on Ru, Rh and Ir, derived from measurements, the mean absolute error was 0.33 eV (29% of the mean size) in rev-vdW-DF2, 0.49 (43%) in r²SCAN+rVV10, 0.33 (29%) in optB88-vdW and 0.29 (25%) in RPBE. In rev-vdW-DF2, all of them were too strong. RPBE's error is mostly that of NH₃ and two alkanes, which it binds too weakly or not at all. In rev-vdW-DF2, 7 differences between them of over 0.2 eV (0.61 on average) were 25% off, and 100% had the right sign. So rev-vdW-DF2 missed our pass mark (0.2 eV and 25%, with differences under 50% off and 85% right in sign). Trends between faces are barely tested. No measured case had a halogen, a precursor or a large ligand, or was on Mo or a compound.", "In all 26 whole reactions that were checked against tabulated enthalpies (of metal halides, carbonyls and RuO₄), all four methods put the way from the gaseous precursor to the film too far uphill, by a mean 1.6 to 1.9 eV a molecule (47% to 57% of the mean size). Their spread doesn't show this error, and how it's shared among the steps is unknown.", "A random 75 early fragments were searched again, about three times as hard and from another seed. In rev-vdW-DF2 that found a state over 0.1 eV lower (3% of a mean formation energy) in 6 of them, by at most 0.8 eV. The larger ones among them had had about 50 to 65 starts on PET-MAD, where later ones have 112."], "first_starts_that_became_something_else_on_PET-MAD": {"AlH* + H*": 17, "Al* + 2 H*": 13}, "formation_energy_eV": {"reaction": "Al(solid) + H2(g) → AlH2*", "rev-vdW-DF2": -1.9, "r²SCAN+rVV10": -2.09, "optB88-vdW": -1.96, "RPBE": -1.46, "range": "0.63 eV, 34% of their mean size (0.19 eV without RPBE)", "signs": "agree"}, "in_rev-vdW-DF2": {"bonded": "Al to 3 Rh; H to 1 Rh", "bonds_to_the_slab_Å": {"Al1–Rh(s)": [2.45, 2.48, 2.48], "H2–Rh(s)": [1.61]}, "own_bonds_Å": {"Al1–H3": 1.59}, "bader_charge_e": 1.08, "bader_charges_e": {"Al1": 1.97, "H2": -0.21, "H3": -0.67}, "work_function_eV": {"clean": 5.43, "with_it": 5.38}, "d_band_centre_of_the_bonded_atoms_when_clean_eV": -1.77, "largest_move_of_a_slab_atom_Å": 0.13, "wavenumbers_cm-1": "136 161 285 324 400 425 523 1852 1879", "poses_and_their_eV_above_it_on_the_structures_mesh": [["Al to 3 Rh; H to 1 Rh", 0.0], ["Al to 3 Rh; H to 1 Rh", 0.04], ["Al to 3 Rh; H to 1 Rh (×2)", 0.18], ["Al to 3 Rh; H to 1 Rh (×2)", 0.25]], "structure_Å": "Al1 0.00 0.00 1.93; H2 -1.80 -0.98 1.67; H3 0.10 0.07 3.51; Rh(s) -1.43 -0.81 0.12; Rh(s) -0.03 1.60 0.03; Rh(s) 1.37 -0.81 0.03"}, "notes_on_the_results": {"doubts": ["It is 0.18 eV higher in rev-vdW-DF2 in the lowest pose found with no bond past the usual limit."]}, "run_times": ["a search for a fragment's poses with the learned potential PET-MAD (67 atoms): 95 s on 16 vCPUs (AMD EPYC).", "relaxations with a learned potential, and not DFT (67 atoms): 9 s on one shared H100.", "rev-vdW-DF2 relaxation of a slab, 6 runs (64 to 67 atoms): 27 to 75 s each on 16 vCPUs (AMD EPYC, Intel Xeon).", "rev-vdW-DF2 single point on a slab, with a search for lower electronic states, 3 runs (64 to 67 atoms): 21 to 827 s each on 16 vCPUs (AMD EPYC, Intel Xeon).", "r²SCAN+rVV10 single point on a slab, with a search for lower electronic states, 2 runs (64 to 67 atoms): 103 to 472 s each on 16 vCPUs (AMD EPYC, Intel Xeon).", "optB88-vdW single point on a slab, with a search for lower electronic states, 2 runs (64 to 67 atoms): 43 to 62 s each on 16 vCPUs (AMD EPYC, Intel Xeon).", "RPBE single point on a slab, with a search for lower electronic states, 2 runs (64 to 67 atoms): 26 to 38 s each on 16 vCPUs (AMD EPYC).", "rev-vdW-DF2 force constants of an adsorbate by finite differences in the DFT code (67 atoms): 291 s on 16 vCPUs (AMD EPYC)."]}